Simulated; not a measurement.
{"formula": "CsPb(CO3)F", "space_group": "P-6m2", "property": "band gap under pressure", "method": {"name": "r²SCAN, from cells of slightly less and more volume with the shape and atoms relaxed, at 0 K", "program": "dft", "known_error": "In our tests of r²SCAN on nine mostly stiff crystals without moments, the gap's dE/d ln V was on average 1.0 eV from the measured one and its dE/dP 7 meV per GPa, though a soft crystal's error per GPa can be many times that."}, "notes": ["The slopes leave out spin–orbit coupling, which can change them.", "The remaining notes are on the crystal's structure and ground state.", "The gap in r²SCAN is typically 20 to 30% too narrow, by our tests.", "With spin–orbit coupling a gap in r²SCAN is usually too narrow, so it needn't be nearer the real one than the gap without."], "caution": "Some of these results are doubtful; see the notes after them.", "values": {"gap_slope_with_pressure_meV_per_GPa": -12.2, "gap_slope_with_log_volume_eV": 0.6, "least_direct_gap_slope_with_log_volume_eV": null, "hydrostatic_bulk_modulus_GPa": 49.4}, "structure": {"cell": {"a": 5.414, "c": 4.985}, "sites": [["Cs", "1a", 0, 0, 0], ["Pb", "1d", "1/3", "2/3", 0.5], ["C", "1f", "2/3", "1/3", 0.5], ["O", "3k", 0.8041, 0.1959, 0.5], ["F", "1c", "1/3", "2/3", 0]], "relaxed_in": "r²SCAN", "starting_structure": "a measured one from the Crystallography Open Database"}, "ground_state": {"method": "r²SCAN", "program": "dft", "energy_above_hull_meV_per_atom": 0, "band_gap_eV": 3.98, "band_gap_with_spin_orbit_eV": 3.27, "magnetic_order": "none"}, "notes_on_the_results": {"notes": ["With 2% less and more volume (steps of 0.02 in ln V), and the shape and atoms relaxed, the pressure changes by +1.04 and −0.94 GPa, which is a bulk modulus of 49.4 GPa. Each 1% of volume changes a by 0.33% and c by 0.34%.", "The r²SCAN gap changes by −14 meV when squeezed and by +10 meV when stretched, so dE/d ln V is 0.60 eV and dE/dP is −12.2 meV per GPa.", "The least direct gap changes by −13 meV when squeezed and by −54 meV when stretched. Those make no single slope. The squeezed side alone gives a dE/d ln V of 0.63 eV and the stretched side −2.69, and neither counts as a result.", "Its elastic constants didn't settle whether the structure is mechanically stable, and these results are for it with its symmetry kept.", "A slope of under 1 eV in the volume is within the method's error, so even its sign is unsure."]}, "run_times": {"this_property": ["r²SCAN relaxation in a fixed cell, 5 runs (7 atoms, 392 k-points): from 11 s (1 step) to 21 s (3 steps) on 4 vCPUs (AMD EPYC), summing to 78 s.", "r²SCAN single point with band energies, 3 runs (7 atoms, 5×5×5 k-mesh): from 8 s (bands at 30 k-points) to 9 s (bands at 38 k-points) on 4 vCPUs (AMD EPYC), summing to 26 s.", "Together these used 6.9 vCPU-minutes."]}}